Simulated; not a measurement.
{"what": "the Al 2p XPS line, atom by atom", "series": ["the Al 2p line in this stack, by the atom's bonds and depth, with typical atoms of the commonest and the most unlike bondings", "the core lines of amorphous Al₂O₃ between electrodes, by the electrode", "the Al 2p line of Al in each bonding at an interface, from that of the amorphous Al₂O₃ there, by the stack"], "stack": "amorphous Al₂O₃ between TaN(001) electrodes with 4.8 more O per nm²", "model": "The clean cell has 327 atoms and an area of 126 Å², with sides of 11.2 and 11.2 Å. It repeats the electrode and the oxide with no vacuum, so it's a shorted capacitor with two interfaces, whose outer planes of metal are 19.5 Å apart. The electrode is 5 atomic planes of stoichiometric rock-salt TaN(001). It has r²SCAN's lattice. The oxide has 6 O atoms beyond its formula for each interface. So thin a glass lies partly in layers along the electrodes. In r²SCAN this glass's bands lie about 0.4 eV higher in its middle than near its faces, which a charged defect feels. The learned potential PET-MAD melted the oxide and cooled it over 19 ps to its bulk's density, with springs that kept the electrode whole and the layers from mixing. r²SCAN took the lowest of 3 such stacks, tried 28 local disturbances on it (none of the last round lowered it by over 0.06 eV), and relaxed its atoms and period. It is one model, and a real interface has many structures. A barrier comes from a straight line through the oxide's inner potentials, extended towards the metal, though in a glass they can bend. ", "method": "XPS binding energies by ΔSCF in VASP 6.6.1, with plane waves to 420 eV and PAW potentials, in the meta-GGA r²SCAN, the meta-GGA LAK and the GGA PBEsol, each self-consistent. A binding energy is the total energy with one core electron taken from one atom, less the ground state's, with the atoms held. The valence electrons relax about the hole. The hole is spherical and has no spin, and the other core electrons are frozen, so there are no multiplets, spin–orbit splittings, satellites or widths. The structures were relaxed beforehand in our DFT code's r²SCAN. The runs have the one k-point (¼, ¼, 0), 0.2 eV of Gaussian smearing and no spin. The electron goes to the Fermi level, so the cell stays neutral. The hole's periodic images are removed by this study's own model of a Gaussian charge between grounded plates, with the oxide's calculated optical permittivity. The metal's electrons screen the hole, partly on its own atom, whose gain is counted in the bands within about 1 eV of the Fermi level. Holes are made only in the metal and within about 5.5 Å of it, since in so small a cell a further one and its images can pull the oxide's conduction band down to the Fermi level. The PAW files are Al_GW, N, O and Ta_sv_GW. Where mixing didn't settle, a run went on by direct minimisation, and any error from FEXCP is that first try's.", "known_errors": "Against measurements, this study's HSE06 values (r²SCAN's at metals) were off on average by 0.32 eV (28.4%) in 55 shifts of atoms at interfaces or defects (with the right sign in 50 of the 51 of 0.3 eV or more), 0.33 eV (12.1%) in 16 shifts between layers (with the right sign in 16 of the 16 of 0.3 eV or more) and 0.42 eV (42% of a typical shift of 1 eV) in 38 lines counted from another element's or from a metal's Fermi level. Our marks are 25% with nine right signs in ten for each of the first two groups, and 0.5 eV for the third. By those, the first misses. Without GeO₂'s values, whose miss led us to change Ge's PAW file, the first group was 0.29 eV (26.6%) off, and the first misses. 49 more measured values have no calculated one. A measured peak's assignment to a bonding is itself often inferred, and some were measured on another shell, as Ga's and Ge's 3d. As a test of the frozen core, HSE06's shifts between gas molecules were set against all-electron ΔSCF in PySCF: Al 2p was, on average over 2 shifts, 0.15 eV (12%) off. The oxide's binding energies include this model's interface dipole, and are probably too high: against 18 measurements, such stacks' barriers for electrons in our DFT code's HSE06 were 0.8 eV off on average (25%) with oxidised interfaces and 1.3 eV (42%) with stoichiometric ones, mostly too low. In r²SCAN, in two stacks on Ru, a 4 × 4 mesh of k-points lowered the metal's line by 0.12 to 0.13 eV, which can be most of a metal atom's shift, and six of the oxide's by up to 0.06 eV (6% of a shift of 1 eV). In four stacks, twice the area moved eight of the oxide's lines by −0.07 to +0.12 eV. It raised most those whose hole draws part of an electron into the oxide, as happens where the barrier is low. ", "conventions": "A shift is positive where the binding energy is higher, and counts from a layer's mean line in the clean stack: Al 2p from that of the amorphous Al₂O₃. A mean line is that of the layer's regular inner atoms, with their mean initial state and the mean screening of up to three of them. In the oxide they are those 3 to 5.5 Å from the metal, which screens them more than it would a thick film, and so unevenly that this zero is uncertain by a few tenths of an eV. A shift's initial-state part is that of the core's Kohn–Sham level in the ground state, and its final-state part is the rest, which comes from how the hole is screened. Each binding energy is calculated as a difference from the same line in a gas, and put on an absolute scale by the measured Al 2p at 79.33 eV in Al(C₅H₇O₂)₃ (as given in Schaaf, Lawrence Berkeley Laboratory preprint LBL-4176, 1975, on an old scale that is probably about 0.2 eV low). A shift uses no measured value. Bader charges are our DFT code's, in r²SCAN, without the hole. Atoms keep their numbers in the clean stack. A depth counts from the plane that divides two layers, which an interface's own atoms can lie on either side of.", "mean_lines": [{"line": "Al 2p", "layer": "amorphous Al₂O₃", "inner_atoms": 25, "of_which_a_hole_counts_in_the_mean": 3, "shift_eV": "the zero", "Al 2p binding energy from the Fermi level, eV": {"r²SCAN": 75.4, "LAK": 75.5, "PBEsol": 75.38}, "standard_deviation_of_their_initial_state_shifts_in_PBEsol_eV": 0.35, "part of the line that is screening by the other layers, in the continuum model, eV": -0.56}], "atoms_with_a_hole": [{"atom": "Al200", "place": "2.1 Å into the amorphous Al₂O₃ from the electrode's outer plane at interface 1", "bonds_angstrom": {"O197": 1.805, "O318": 1.942, "O321": 1.945, "O190": 1.979, "N120": 1.985, "O319": 2.055}, "bader_charge": 2.59, "Al 2p shift, eV": {"r²SCAN": -0.35, "LAK": -0.33, "PBEsol": -0.39}, "parts_of_PBEsol's_shift_eV": {"initial_state": 0.09, "final_state": -0.48}, "Al 2p binding energy from the Fermi level, eV": {"r²SCAN": 75.05, "LAK": 75.17, "PBEsol": 75.0}, "its_gain_of_electrons_with_the_hole_in_r²SCAN": 0.02}, {"atom": "Al233", "place": "3.0 Å into the amorphous Al₂O₃ from the electrode's outer plane at interface 1", "bonds_angstrom": {"O308": 1.742, "O245": 1.801, "O316": 1.809, "O270": 1.823}, "bader_charge": 2.58, "Al 2p shift, eV": {"r²SCAN": 0.17, "LAK": 0.15, "PBEsol": 0.18}, "parts_of_PBEsol's_shift_eV": {"initial_state": 0.34, "final_state": -0.16}, "Al 2p binding energy from the Fermi level, eV": {"r²SCAN": 75.57, "LAK": 75.65, "PBEsol": 75.56}, "its_gain_of_electrons_with_the_hole_in_r²SCAN": 0.0}, {"atom": "Al217", "place": "3.9 Å into the amorphous Al₂O₃ from the electrode's outer plane at interface 1", "bonds_angstrom": {"O190": 1.877, "O143": 1.925, "O219": 1.938, "O254": 1.979, "O197": 1.988, "O304": 2.047}, "bader_charge": 2.6, "Al 2p shift, eV": {"r²SCAN": 0.22, "LAK": 0.26, "PBEsol": 0.17}, "parts_of_PBEsol's_shift_eV": {"initial_state": 0.27, "final_state": -0.1}, "Al 2p binding energy from the Fermi level, eV": {"r²SCAN": 75.63, "LAK": 75.75, "PBEsol": 75.55}, "its_gain_of_electrons_with_the_hole_in_r²SCAN": 0.0}, {"atom": "Al284", "place": "5.0 Å into the amorphous Al₂O₃ from the electrode's outer plane at interface 1", "bonds_angstrom": {"O210": 1.747, "O197": 1.776, "O227": 1.784, "O289": 1.792}, "bader_charge": 2.58, "Al 2p shift, eV": {"r²SCAN": 0.11, "LAK": 0.09, "PBEsol": 0.13}, "parts_of_PBEsol's_shift_eV": {"initial_state": -0.05, "final_state": 0.18}, "Al 2p binding energy from the Fermi level, eV": {"r²SCAN": 75.51, "LAK": 75.59, "PBEsol": 75.51}, "its_gain_of_electrons_with_the_hole_in_r²SCAN": 0.0}, {"atom": "Al285", "place": "5.4 Å into the amorphous Al₂O₃ from the electrode's outer plane at interface 1", "bonds_angstrom": {"O205": 1.742, "O270": 1.837, "O179": 1.837, "O169": 1.948, "O143": 2.137}, "bader_charge": 2.59, "Al 2p shift, eV": {"r²SCAN": 0.64, "LAK": 0.64, "PBEsol": 0.53}, "parts_of_PBEsol's_shift_eV": {"initial_state": 0.51, "final_state": 0.02}, "Al 2p binding energy from the Fermi level, eV": {"r²SCAN": 76.04, "LAK": 76.14, "PBEsol": 75.91}, "its_gain_of_electrons_with_the_hole_in_r²SCAN": 0.07}, {"atom": "Al177", "place": "3.6 Å into the amorphous Al₂O₃ from the electrode's outer plane at interface 2", "bonds_angstrom": {"O207": 1.74, "O175": 1.759, "O324": 1.786, "O323": 1.787}, "bader_charge": 2.58, "Al 2p shift, eV": {"r²SCAN": -0.53, "LAK": -0.54, "PBEsol": -0.49}, "parts_of_PBEsol's_shift_eV": {"initial_state": -0.47, "final_state": -0.02}, "Al 2p binding energy from the Fermi level, eV": {"r²SCAN": 74.87, "LAK": 74.95, "PBEsol": 74.89}, "its_gain_of_electrons_with_the_hole_in_r²SCAN": 0.0}, {"atom": "Al187", "place": "3.3 Å into the amorphous Al₂O₃ from the electrode's outer plane at interface 2", "bonds_angstrom": {"O231": 1.781, "O203": 1.813, "O171": 1.862, "O300": 1.928, "O202": 1.946}, "bader_charge": 2.6, "Al 2p shift, eV": {"r²SCAN": -0.2, "LAK": -0.22, "PBEsol": -0.19}, "parts_of_PBEsol's_shift_eV": {"initial_state": -0.04, "final_state": -0.15}, "Al 2p binding energy from the Fermi level, eV": {"r²SCAN": 75.2, "LAK": 75.28, "PBEsol": 75.19}, "its_gain_of_electrons_with_the_hole_in_r²SCAN": 0.0}], "agreement_of_the_functionals_on_those_shifts": {"margin": 0.1, "all methods": {"on_each_atom's_sign": {"agree": 6, "disagree": 0, "too_close_to_tell": 1}, "on_each_pair's_order": {"agree": 17, "disagree": 0, "too_close_to_tell": 4}}, "LAK against r²SCAN": {"on_each_atom's_sign": {"agree": 6, "disagree": 0, "too_close_to_tell": 1}, "on_each_pair's_order": {"agree": 19, "disagree": 0, "too_close_to_tell": 2}, "mean_difference": -0.00143, "mean_absolute_difference_as_percent_of_the_mean_size": 5.9, "mean_absolute_difference_in_changes_between_atoms_as_percent_of_their_mean_size": 5.6}, "PBEsol against r²SCAN": {"on_each_atom's_sign": {"agree": 7, "disagree": 0}, "on_each_pair's_order": {"agree": 17, "disagree": 0, "too_close_to_tell": 4}, "mean_difference": -0.0171, "mean_absolute_difference_as_percent_of_the_mean_size": 12.6, "mean_absolute_difference_in_changes_between_atoms_as_percent_of_their_mean_size": 12.7}}, "PBEsol's initial-state shifts of all the Al atoms, with no hole": [{"layer": "amorphous Al₂O₃", "bonded_to": "five O and one N", "atoms": 1, "mean_eV": 0.09}, {"layer": "amorphous Al₂O₃", "bonded_to": "four O", "atoms": 38, "mean_eV": -0.17, "range_eV": [-0.89, 0.52]}, {"layer": "amorphous Al₂O₃", "bonded_to": "five O", "atoms": 27, "mean_eV": 0.08, "range_eV": [-0.71, 0.86]}, {"layer": "amorphous Al₂O₃", "bonded_to": "six O", "atoms": 8, "mean_eV": 0.07, "range_eV": [-0.57, 0.64]}], "median minutes for one hole on 32 CPUs, with each functional starting from the last one's orbitals": {"PBEsol": 9.3, "r²SCAN": 7.5, "LAK": 6.1}, "run_times": ["single points of the ground state in VASP, in PBEsol, then r²SCAN, then LAK (327 atoms): 1,024 s on 32 vCPUs (Intel Xeon).", "single points with a core hole in VASP, in PBEsol, then r²SCAN, then LAK, 7 runs (327 atoms): 842 to 1,900 s each on 32 vCPUs (AMD EPYC, Intel Xeon)."]}